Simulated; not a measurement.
{"formula": "Sr2Ni4BiSb3", "space_group": "P-4m2", "property": "band gap", "method": {"name": "HSE06, without phonons or spin–orbit coupling", "program": "dft", "known_error": "In our tests HSE06 closed several narrow gaps, of up to 0.3 eV, and an optical one of 0.75 eV. A zero can also be false where the real crystal has a lower symmetry."}, "values": {"band_gap_eV": 0.0, "band_gap_with_spin_orbit_eV": null}, "structure": {"cell": {"a": 4.54, "c": 10.265}, "sites": [["Sr", "2g", 0, 0.5, 0.2368], ["Ni", "1a", 0, 0, 0], ["Ni", "1b", 0.5, 0.5, 0], ["Ni", "2g", 0, 0.5, 0.6293], ["Bi", "1c", 0.5, 0.5, 0.5], ["Sb", "1d", 0, 0, 0.5], ["Sb", "2g", 0, 0.5, 0.878]], "relaxed_in": "r²SCAN", "starting_structure": "a calculated one from the Alexandria database"}, "ground_state": {"method": "r²SCAN", "program": "dft", "energy_above_hull_meV_per_atom": 34, "band_gap_eV": 0.0, "band_gap_with_spin_orbit_eV": 0.0, "magnetic_order": "none"}, "notes_on_the_results": {"notes": ["HSE06 with spin–orbit coupling wasn't run, since so plain a metal would have no gap with it either."]}, "run_times": {"this_property": ["HSE06 single point with band energies (10 atoms, 72 k-points, bands at 4 k-points): 40 s on 16 vCPUs (Intel Xeon)."]}}